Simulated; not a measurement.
{"material": "amorphous Si₂₁Te₄₉Se₃₀", "nominal_atomic_percent": {"Se": 30.0, "Si": 21.0, "Te": 49.0}, "how_its_cells_were_made": "A learned potential (a NEP) cooled 6 melts of about 100 atoms (starting temperature 1200 K) at 0.7 K/ps, under 0.3 GPa, and another, PET-MAD, annealed them. VASP, in r²SCAN+rVV10 without spin, then relaxed each glass's atoms and volume at 0 K. The melts were cooled under a load, which was chosen to bring six trial glasses near their measured densities. So fast a quench leaves more disorder than a real glass has, and the composition may really crystallise or unmix.", "cell": "Number 5 of 6. One cell's values scatter about the glass's.", "atoms_in_the_cell": {"Se": 30, "Si": 21, "Te": 49}, "structure": {"method": "A learned potential's quench, last relaxed in r²SCAN+rVV10 by our DFT code.", "cubic_cell_side_angstrom": 15.065, "positions_angstrom": {"Se": [[1.94, 0.22, 10.84], [1.63, 11.71, 9.58], [7.97, 7.47, 9.29], [10.95, 9.55, 3.6], [10.63, 8.57, 14.82], [2.28, 2.49, 5.69], [4.95, 13.46, 9.37], [14.27, 13.34, 11.64], [12.16, 1.44, 12.75], [9.09, 12.72, 4.43], [12.89, 13.09, 5.05], [9.48, 0.27, 0.25], [11.9, 12.79, 1.8], [0.54, 0.67, 14.33], [6.58, 15.01, 6.41], [12.96, 10.41, 12.82], [8.61, 6.53, 1.78], [8.67, 11.63, 1.12], [7.95, 2.71, 2.16], [10.94, 12.93, 13.28], [10.47, 9.57, 8.09], [9.23, 10.24, 11.67], [4.38, 12.24, 1.64], [5.19, 14.76, 14.3], [10.31, 0.83, 5.61], [8.93, 0.71, 11.62], [2.28, 12.41, 13.42], [11.39, 7.57, 11.13], [3.11, 13.44, 6.37], [14.66, 14.55, 7.95]], "Si": [[0.59, 13.72, 9.86], [3.42, 12.14, 8.25], [10.77, 13.64, 5.61], [7.18, 4.75, 1.44], [13.3, 12.82, 7.3], [1.62, 6.93, 0.58], [6.26, 2.76, 3.73], [9.34, 6.69, 14.67], [1.06, 14.21, 12.7], [10.26, 11.53, 2.82], [11.05, 9.21, 12.68], [10.41, 0.06, 13.26], [10.65, 2.2, 11.2], [3.44, 13.52, 15.06], [10.17, 13.15, 0.36], [9.72, 8.72, 10.05], [1.92, 14.97, 0.98], [9.02, 7.99, 7.28], [4.55, 14.77, 7.52], [10.15, 0.59, 7.86], [0.81, 3.9, 6.67]], "Te": [[12.51, 1.34, 2.4], [0.78, 3.4, 9.16], [0.67, 9.28, 0.07], [3.3, 1.98, 1.51], [1.57, 6.37, 6.4], [14.33, 8.15, 12.95], [13.42, 5.44, 0.81], [0.62, 5.79, 2.6], [7.94, 5.52, 5.01], [7.77, 0.26, 8.7], [14.99, 8.69, 4.15], [4.37, 9.84, 7.8], [6.68, 12.92, 13.17], [13.78, 10.43, 7.78], [7.47, 9.05, 5.62], [4.12, 7.35, 0.5], [4.78, 0.73, 3.54], [14.7, 1.47, 4.15], [5.1, 4.88, 2.91], [6.75, 4.38, 14.05], [11.68, 3.94, 2.38], [3.3, 2.94, 12.61], [10.84, 13.17, 8.2], [13.68, 3.86, 5.47], [0.78, 13.85, 2.82], [13.54, 6.77, 7.54], [13.99, 5.38, 9.81], [5.22, 9.82, 11.11], [0.66, 10.84, 5.87], [0.99, 5.44, 13.65], [10.69, 4.56, 14.17], [3.67, 2.06, 8.04], [13.25, 9.44, 2.2], [4.01, 8.55, 3.0], [3.46, 5.85, 12.36], [11.54, 2.38, 8.85], [5.17, 1.99, 10.8], [7.14, 3.08, 6.07], [6.84, 11.13, 7.3], [10.06, 4.58, 11.44], [4.33, 6.13, 9.27], [2.66, 8.83, 11.65], [7.35, 6.92, 13.17], [5.69, 10.46, 13.78], [2.41, 10.86, 2.61], [1.85, 7.99, 9.08], [10.34, 6.09, 6.31], [4.31, 5.87, 6.49], [6.41, 4.36, 10.13]]}}, "density": {"method": "The volume that VASP's r²SCAN+rVV10 gave after the learned potential's quench.", "known_error": "It was about 4% under the measured density in 32 chalcogenide glasses and films.", "g_per_cm3": 4.47}, "thermal_conductivity": {"method": "Calculated by the harmonic theory of Allen and Feldman, in r²SCAN+rVV10 without spin, by our plane-wave PAW DFT code. That relaxed the cell's atoms again at its volume, to 0.003 eV/Å, and found its force constants by perturbation theory, at 300 eV and Γ. They were interpolated to 4×4×4 wavevectors. The long-ranged forces of the Born charges are left out in this cell, where the filled and empty levels at that k-point, which may be a defect's, lie within 0.5 eV, and the levels there are smeared by 0.05 eV. A mode's diffusivity sums its couplings to the others by the heat flux, and we gave that sum's delta function a Gaussian's standard deviation of 0.34 meV, which is four spacings of the lower half of the modes. The modes have Bose–Einstein statistics, and the structure is frozen at every temperature. Anharmonicity, the long free paths of sound waves, any electrons' heat and a film's interfaces are left out.", "known_error": "It usually reads low, and it failed its check on changes. For about 35 chalcogenide glasses and films at room temperature, it gave a median of about 0.75 of the measured value, and 0.6 to 1.15 for eight in ten. Most bulk selenides read about 0.7, as did Ge₂Sb₂Te₅, the best-measured film, while one laboratory's films and two Te-rich glasses mostly read high. It followed the changes among bulk Ge–Ga–Se glasses, but among like tellurides it did worse than assuming none. Other temperatures are unchecked, and many such glasses soften or crystallise below 600 K.", "cautions": ["Some of these results are doubtful; see the notes after them."], "at_300_k_w_per_m_k": 0.115, "along_x_y_and_z_at_300_k_w_per_m_k": [0.0991, 0.119, 0.127], "by_temperature_w_per_m_k": {"100 K": 0.107, "150 K": 0.111, "200 K": 0.113, "250 K": 0.114, "300 K": 0.115, "400 K": 0.116, "500 K": 0.116, "600 K": 0.116}, "notes_on_the_results": {"cautions": ["In this cell, some interpolated modes away from Γ are imaginary, and are left out."]}}, "run_times": ["r²SCAN+rVV10 relaxation, perturbation theory and Allen–Feldman sums in our DFT code (100 atoms): 2,968 s on 16 vCPUs (AMD EPYC)."]}